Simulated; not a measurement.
{"formula": "C5H10Cl4N3O2P3", "space_group": "P-1", "property": "refractive index and optical absorption", "method": {"name": "r²SCAN+rVV10 by independent particles, moved to HSE06's gap, without excitons, local fields, phonons or spin–orbit coupling", "program": "dft", "known_error": "In our tests on three crystals of molecules or rare-gas atoms the refractive index was 6 to 9% too high, partly because their relaxed cells are denser than the measured ones."}, "notes": ["The onsets rest on HSE06's gap, which is too narrow in such crystals, and leave out excitons, which lower a real edge and so take back much of that error, or reverse it. In our two tests, that gap lay 0.3 and 0.4 eV above the measured edge of absorption.", "Coordinates of k are in the reciprocal axes of the conventional cell.", "The remaining notes are on the crystal's structure and ground state.", "In a crystal of molecules, the gap in r²SCAN+rVV10 was typically 35 to 45% narrower than by G₀W₀ in our tests."], "values": {"refractive_index_at_long_wavelengths": 1.66, "electronic_permittivity": 2.74, "refractive_index_at_589_nm": 1.67, "refractive_index_at_589_nm_by_polarisation": {"at 32° from b": 1.66, "at 43° from c": 1.68, "at 17° from a": 1.68}, "birefringence_at_long_wavelengths": 0.021, "birefringence_at_589_nm": 0.023, "abbe_number": 54, "onset_of_direct_absorption_at_1_per_μm_eV": 6.26, "onset_above_band_gap_eV": 0.49, "onset_of_direct_absorption_at_10_per_μm_eV": 7.34, "direct_absorption_at_589_nm_per_μm": 0, "efficiency_of_an_ideal_solar_cell_0.5_μm_thick_by_direct_absorption_percent": 0.0}, "structure": {"cell": {"a": 7.813, "b": 9.642, "c": 10.524, "alpha": 70.58, "beta": 71.04, "gamma": 73.28}, "sites": [["C", "2i", 0.0804, 0.1621, 0.2785], ["C", "2i", 0.2835, 0.1119, 0.2814], ["C", "2i", 0.3, 0.9758, 0.4062], ["C", "2i", 0.3544, 0.2379, 0.2934], ["C", "2i", 0.3941, 0.0646, 0.1484], ["H", "2i", -0.0026, 0.1962, 0.3729], ["H", "2i", 0.027, 0.0728, 0.2707], ["H", "2i", 0.062, 0.2594, 0.1903], ["H", "2i", 0.2377, 0.0077, 0.504], ["H", "2i", 0.2354, 0.8896, 0.4049], ["H", "2i", 0.2756, 0.2702, 0.3895], ["H", "2i", 0.3399, 0.3369, 0.206], ["H", "2i", 0.3395, 0.9791, 0.1353], ["H", "2i", 0.3957, 0.16, 0.0566], ["H", "2i", 0.4995, 0.2029, 0.295], ["P", "2i", 0.0129, 0.2934, 0.7512], ["P", "2i", 0.2751, 0.4242, 0.7625], ["P", "2i", 0.3726, 0.1363, 0.7261], ["O", "2i", 0.4122, 0.9955, 0.8501], ["O", "2i", 0.5079, 0.0922, 0.5916], ["N", "2i", 0.0692, 0.4345, 0.7609], ["N", "2i", 0.1684, 0.1555, 0.716], ["N", "2i", 0.422, 0.2773, 0.7452], ["Cl", "2i", 0.1393, 0.6346, 0.3876], ["Cl", "2i", 0.1726, 0.7821, 0.071], ["Cl", "2i", 0.2655, 0.471, 0.9382], ["Cl", "2i", 0.3676, 0.6034, 0.6195]], "relaxed_in": "r²SCAN+rVV10", "starting_structure": "a measured one from the Crystallography Open Database"}, "ground_state": {"method": "r²SCAN+rVV10", "program": "dft", "energy_above_hull_meV_per_atom": 175, "magnetic_order": "none"}, "notes_on_the_results": {"notes": ["Every transition is moved up by 1.08 eV, which makes the least direct gap 5.79 eV, as in HSE06. The band gap in HSE06 is 5.77 eV, and without phonons nothing is absorbed between the two.", "The transition across r²SCAN+rVV10's least direct gap, at a point near k = (−0.04, 0.31, 0.06), is forbidden or nearly so: its Kane energy 2|p|²/m is under 0.01 eV. The first transition at that point whose mean Kane energy is 1 eV or more lies 1.80 eV higher.", "Direct absorption that is under 1 per μm, but can still matter in a thick piece, begins at the least direct gap of 5.79 eV.", "Some polarisation reaches 1 per μm at 5.99 eV, and at 6.52 eV all of them do, a spread of 0.53 eV. The first polarisation lies at 33° from c and the last at 7° from a, 84° apart. In between, the strongest absorption falls back to 0.77 per μm, at 6.06 eV.", "Up to 13 eV, the mean ε₂, smoothed by 0.1 eV, has peaks of 2.3 at 8.0 eV and 4.6 at 11.8 eV."]}, "run_times": {"this_property": ["HSE06 single point with band energies (54 atoms, 12 k-points, bands at 7 k-points): 55 s on 32 vCPUs (Intel Xeon).", "r²SCAN+rVV10 single point with independent-particle optics (54 atoms, 24 k-points, 252 bands, k·p interpolation between the k-points): 85 s on 16 vCPUs (Intel Xeon).", "r²SCAN+rVV10 single point with independent-particle optics (54 atoms, 24 k-points, 1 k-point for the optics, 97 empty bands): 50 s on 16 vCPUs (Intel Xeon).", "Together these used 65 vCPU-minutes."]}}